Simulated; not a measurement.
{"material": "amorphous SiO₂/largely crystalline HfO₂ with an oxide layer of Ac, at 10.9×10¹⁴ cations/cm²", "family": "thinner and thicker dipole layers between amorphous silica and largely crystalline hafnia", "design": {"dopant": "Ac", "codopant": null, "share": 50, "cations": 12}, "added_cations_1e14_per_cm2": {"Ac": 10.88}, "method": "Learned potentials made this structure. NEP89 quenched the two films, and PET-MAD relaxed them, and then, with every mass set to 25 u, melted the middle of the stack at 5000 K, held it at 3200 K for 4.5 ps, cooled it to 1400 K in 9 ps and then to 100 K, and relaxed it. r²SCAN at 500 eV (PAW, Γ point, dipole correction) then relaxed it for up to 12 steps, towards 0.12 eV/Å. Atoms tagged 0 stayed where the potentials put them, and those tagged 2 moved as one body. The undoped stacks' and crystalline oxides' values were calculated beforehand in the DFT code, with the same PAW files. A threshold shift is the vacuum step of a blank, which is the same stack with a layer of HfO₂, less this stack's. The blank's layer has as many cations as this one. What HSE06 adds to the blank is taken from a blank with eight. No cell was tested for whether bonds still join the silica to the hafnia.", "check_against_measurements": "At this dose the method failed its check. With La, Al and Y, mean shifts from the blank were 0.37 V off, where predicting no shift gives 0.29, though the three came out in the measured order. From the stack with no layer, which wasn't the check's zero, they were 0.20 V off. The measured values were interpolated or scaled from other doses, and the other elements and quantities are unchecked at this one. No measured shift was compared for Ac.", "limits": "There is no silicon channel, gate metal or fixed charge, and the layer was put at the interface by hand. The potentials have no explicit long-range electrostatics. PET-MAD's energies favour large dipoles more than r²SCAN's do, so it probably exaggerates differences between layers. The slab's free faces can set its gap. The melt's height is fixed by an assumed volume for each oxide, which the added thickness mostly repeats.", "note": "This is one small glass. Its step scatters from glass to glass by 0.6 to 1.2 V, depending on the layer, so only the mean of many is a prediction. A state's shares are as the DFT code divides it among the atoms, and another division would give other shares.", "zero_of_the_shifts": "The blank only adds HfO₂ to HfO₂, which should shift nothing, yet its vacuum step lies 0.41 ± 0.05 V from that of the stack with no layer, for an unknown cause. So the zero of these shifts is unsure by about that much, and those from the blank were mostly more negative than the measured ones.", "threshold_shift_of_all_cells_V": {"mean": -0.761, "standard_error": 0.081, "cells": 127, "mean_from_the_stack_with_no_layer": -0.349}, "r2SCAN": {"vacuum_step_hafnia_less_silica_eV": -2.312, "slab_gap_eV": 3.201, "highest_filled_state_shares": {"O": 0.94, "Si": 0.04, "Hf": 0.0, "Ac": 0.02}, "lowest_empty_state_shares": {"O": 0.5, "Si": 0.0, "Hf": 0.09, "Ac": 0.4}, "threshold_shift_V": 0.368, "largest_force_left_eV_per_angstrom": 0.067, "dopants": {"Ac": {"effective_coordination_number": 5.9, "oxygen_bond_angstrom": 2.559, "share_of_its_oxygens_on_Si": 0.33, "share_of_its_oxygens_on_Hf": 0.63}}, "Si_O_Si_bridges": 43, "oxygens_on_one_Si": 11, "O_O_bonds": 0}, "structure_from_the_learned_potentials": {"cell_angstrom": [10.5, 10.5, 31.0], "elements": "O O O O O Si Si O O O O O O O Si O O Si O O O Si Si Si Si O O Si O O O Si O Si O O O O O O O Si O O O Si O Si O O Si Si O O Si O Si O O Si Si O O O Si O Si O O Si O Si Hf Hf Hf Hf Hf O O O O Hf O O Hf O Hf Hf Hf O O O O Hf O Hf O O O O O O O O O O O O O O O Hf Hf O Hf O Hf O O O Hf O Hf O O O O Hf O Hf O Hf Hf Hf O O O O O O O O O Hf O O O Ac Ac Ac Ac O O O Ac O Ac O Ac Ac O O O Ac Ac Ac O O O O Ac O O O", "tags": "111011110011111000011110100010110000011011011000010000010010110001100001212121212122212122111222111222212211211212212212111122111111212212212211111111111111111111111111111111", "positions_angstrom": [[2.303, 6.592, 11.269], [2.061, 4.433, 9.806], [2.176, 1.283, 11.376], [6.349, 4.383, 5.514], [6.844, 8.797, 9.213], [2.983, 5.21, 10.913], [3.086, 4.648, 13.926], [4.383, 5.29, 10.091], [3.03, 7.819, 5.867], [0.044, 4.913, 8.245], [0.117, 0.278, 9.761], [8.111, 3.339, 12.115], [7.738, 10.468, 11.046], [6.643, 5.513, 11.284], [4.661, 9.066, 12.737], [4.617, 9.996, 6.035], [5.6, 1.878, 5.521], [1.66, 4.864, 8.301], [2.139, 3.711, 7.269], [3.249, 4.374, 12.314], [5.123, 7.612, 12.101], [6.577, 6.88, 12.174], [2.516, 9.48, 8.941], [7.954, 4.515, 5.779], [5.954, 5.123, 9.85], [3.749, 8.804, 8.216], [10.024, 2.492, 7.2], [2.183, 3.877, 5.648], [6.273, 3.478, 9.649], [4.959, 3.397, 7.594], [0.375, 10.217, 12.485], [9.486, 3.387, 11.224], [3.728, 3.622, 5.218], [8.817, 10.15, 5.915], [9.662, 0.844, 5.183], [1.021, 2.878, 5.053], [1.15, 9.013, 8.213], [7.047, 6.286, 13.63], [6.462, 6.21, 8.785], [2.187, 6.271, 7.706], [10.039, 4.829, 11.748], [3.376, 0.533, 10.565], [5.723, 0.973, 7.993], [9.359, 8.609, 9.741], [2.59, 9.372, 10.566], [6.803, 7.678, 8.066], [1.872, 5.429, 5.239], [10.202, 9.527, 8.697], [5.679, 7.827, 6.897], [4.556, 1.804, 10.171], [5.149, 3.364, 5.966], [10.038, 2.383, 5.572], [9.385, 9.998, 7.416], [8.171, 4.303, 7.394], [5.798, 0.552, 6.411], [2.913, 0.558, 8.943], [9.48, 3.697, 8.142], [8.848, 3.365, 5.032], [10.335, 2.101, 11.746], [4.233, 8.568, 6.702], [7.917, 9.01, 10.442], [9.174, 3.201, 9.65], [7.244, 10.468, 6.032], [8.555, 5.945, 5.262], [9.135, 7.288, 5.981], [4.546, 4.664, 14.674], [5.31, 2.364, 8.798], [8.223, 7.359, 7.34], [0.26, 7.228, 6.159], [1.817, 6.752, 6.195], [8.934, 8.699, 5.18], [0.618, 0.739, 11.247], [0.978, 1.419, 25.531], [8.416, 1.694, 20.907], [3.573, 3.169, 24.446], [6.6, 4.659, 22.132], [8.821, 6.669, 24.423], [8.941, 7.309, 19.207], [2.456, 4.918, 24.151], [6.051, 6.51, 22.224], [7.702, 4.92, 24.138], [5.509, 8.345, 21.909], [4.944, 3.173, 25.92], [7.386, 10.163, 25.956], [6.238, 1.418, 25.542], [4.245, 2.649, 19.324], [3.574, 6.671, 24.444], [4.602, 1.54, 21.134], [8.819, 10.169, 24.422], [2.13, 3.167, 25.968], [1.261, 6.654, 21.282], [8.276, 2.929, 19.019], [0.013, 2.266, 17.05], [6.238, 4.919, 25.54], [10.188, 3.169, 25.898], [0.982, 4.916, 25.533], [8.586, 0.578, 15.66], [1.111, 3.38, 22.196], [10.355, 4.779, 19.823], [4.983, 1.425, 23.961], [4.984, 8.419, 23.96], [7.387, 6.669, 25.954], [2.129, 6.669, 25.96], [6.563, 1.67, 17.466], [7.702, 8.418, 24.136], [10.23, 1.422, 23.942], [2.563, 1.321, 21.078], [8.348, 3.268, 22.171], [10.231, 8.423, 23.943], [6.087, 1.559, 14.339], [8.883, 0.187, 22.144], [6.24, 8.416, 25.538], [0.182, 5.122, 21.802], [7.386, 3.17, 25.956], [0.982, 8.42, 25.531], [8.75, 10.448, 18.538], [3.571, 10.172, 24.443], [4.942, 10.172, 25.915], [3.914, 7.888, 20.792], [2.128, 10.17, 25.964], [6.696, 10.283, 15.205], [6.87, 4.802, 20.07], [8.646, 5.366, 19.052], [6.913, 8.953, 20.761], [10.189, 6.67, 25.898], [4.942, 6.671, 25.92], [5.166, 3.312, 21.896], [8.671, 1.572, 17.472], [1.756, 9.092, 19.124], [8.775, 5.069, 13.316], [10.367, 1.581, 20.36], [6.133, 3.174, 18.86], [8.82, 3.17, 24.423], [0.808, 1.417, 22.11], [2.455, 1.421, 24.148], [10.231, 4.917, 23.945], [5.629, 4.272, 17.327], [2.458, 8.423, 24.15], [4.981, 4.924, 23.96], [9.003, 6.318, 22.231], [10.186, 10.175, 25.897], [7.702, 1.418, 24.145], [2.235, 5.988, 14.29], [2.755, 9.572, 20.825], [4.526, 10.375, 11.709], [4.096, 0.024, 19.562], [1.124, 6.923, 17.201], [1.813, 1.537, 18.635], [4.516, 2.389, 15.855], [9.61, 8.477, 21.229], [1.143, 7.812, 12.749], [6.486, 1.368, 20.321], [6.018, 9.398, 13.592], [2.283, 3.376, 14.663], [5.96, 6.242, 16.036], [1.152, 9.876, 21.962], [0.395, 1.229, 14.645], [4.27, 10.155, 22.225], [0.468, 4.982, 15.84], [2.469, 6.669, 19.077], [7.744, 7.861, 11.602], [2.538, 0.972, 16.487], [9.93, 6.447, 14.197], [2.912, 9.035, 16.143], [9.584, 8.361, 16.99], [6.434, 1.675, 11.931], [4.334, 7.407, 17.454], [0.649, 9.483, 15.452], [9.379, 3.749, 14.584], [3.349, 8.885, 13.669], [6.138, 9.705, 18.573], [8.618, 5.59, 17.106], [5.055, 10.288, 16.286], [7.231, 8.595, 16.369]]}, "structure_after_r2SCAN": {"cell_angstrom": [10.5, 10.5, 31.0], "elements": "O O O O O Si Si O O O O O O O Si O O Si O O O Si Si Si Si O O Si O O O Si O Si O O O O O O O Si O O O Si O Si O O Si Si O O Si O Si O O Si Si O O O Si O Si O O Si O Si Hf Hf Hf Hf Hf O O O O Hf O O Hf O Hf Hf Hf O O O O Hf O Hf O O O O O O O O O O O O O O O Hf Hf O Hf O Hf O O O Hf O Hf O O O O Hf O Hf O Hf Hf Hf O O O O O O O O O Hf O O O Ac Ac Ac Ac O O O Ac O Ac O Ac Ac O O O Ac Ac Ac O O O O Ac O O O", "tags": "111011110011111000011110100010110000011011011000010000010010110001100001212121212122212122111222111222212211211212212212111122111111212212212211111111111111111111111111111111", "positions_angstrom": [[2.312, 6.73, 11.06], [2.054, 4.436, 9.796], [2.172, 1.371, 11.284], [6.349, 4.383, 5.514], [6.866, 8.816, 9.186], [2.967, 5.314, 10.836], [3.091, 4.932, 13.858], [4.372, 5.295, 10.006], [3.03, 7.819, 5.867], [0.044, 4.913, 8.245], [0.096, 0.334, 9.69], [8.143, 3.432, 12.097], [7.874, 10.485, 10.956], [6.612, 5.544, 11.246], [4.724, 9.182, 12.578], [4.617, 9.996, 6.035], [5.6, 1.878, 5.521], [1.66, 4.864, 8.301], [2.139, 3.711, 7.269], [3.202, 4.552, 12.267], [5.164, 7.703, 11.995], [6.584, 6.925, 12.101], [2.512, 9.494, 8.924], [7.954, 4.515, 5.779], [5.943, 5.131, 9.818], [3.749, 8.804, 8.216], [10.024, 2.492, 7.2], [2.183, 3.877, 5.648], [6.296, 3.492, 9.616], [4.959, 3.397, 7.594], [0.34, 10.349, 12.397], [9.49, 3.494, 11.186], [3.728, 3.622, 5.218], [8.817, 10.15, 5.915], [9.662, 0.844, 5.183], [1.021, 2.878, 5.053], [1.15, 9.013, 8.213], [7.071, 6.379, 13.558], [6.467, 6.214, 8.757], [2.187, 6.271, 7.706], [10.045, 4.95, 11.643], [3.361, 0.612, 10.476], [5.723, 0.973, 7.993], [9.403, 8.568, 9.715], [2.542, 9.451, 10.541], [6.803, 7.678, 8.066], [1.872, 5.429, 5.239], [10.202, 9.527, 8.697], [5.679, 7.827, 6.897], [4.492, 1.908, 10.108], [5.149, 3.364, 5.966], [10.038, 2.383, 5.572], [9.385, 9.998, 7.416], [8.171, 4.303, 7.394], [5.798, 0.552, 6.411], [2.916, 0.572, 8.855], [9.48, 3.697, 8.142], [8.848, 3.365, 5.032], [10.387, 2.235, 11.672], [4.233, 8.568, 6.702], [7.967, 9.014, 10.395], [9.141, 3.215, 9.631], [7.244, 10.468, 6.032], [8.555, 5.945, 5.262], [9.135, 7.288, 5.981], [4.573, 4.959, 14.532], [5.31, 2.385, 8.782], [8.223, 7.359, 7.34], [0.26, 7.228, 6.159], [1.817, 6.752, 6.195], [8.934, 8.699, 5.18], [0.606, 0.841, 11.16], [1.035, 1.912, 25.292], [8.438, 2.145, 20.682], [3.63, 3.663, 24.207], [6.559, 5.09, 21.881], [8.878, 7.162, 24.183], [8.804, 7.698, 18.99], [2.513, 5.411, 23.911], [6.073, 6.961, 21.97], [7.758, 5.413, 23.899], [5.582, 8.825, 21.7], [5.0, 3.667, 25.68], [7.443, 10.657, 25.717], [6.295, 1.911, 25.303], [4.257, 3.075, 19.123], [3.631, 7.164, 24.204], [4.596, 2.002, 20.88], [8.876, 10.662, 24.182], [2.187, 3.66, 25.728], [1.407, 7.082, 21.154], [8.309, 3.307, 18.818], [0.024, 2.551, 16.897], [6.295, 5.412, 25.3], [10.245, 3.662, 25.658], [1.039, 5.41, 25.293], [8.624, 0.761, 15.542], [1.134, 3.856, 22.008], [10.385, 5.28, 19.616], [5.04, 1.919, 23.721], [5.04, 8.913, 23.72], [7.444, 7.163, 25.714], [2.186, 7.163, 25.72], [6.596, 1.976, 17.292], [7.759, 8.912, 23.896], [10.287, 1.916, 23.702], [2.569, 1.756, 20.842], [8.34, 3.731, 21.952], [10.288, 8.916, 23.704], [6.17, 1.788, 14.149], [8.94, 0.659, 21.964], [6.296, 8.91, 25.298], [0.236, 5.614, 21.574], [7.443, 3.664, 25.716], [1.039, 8.914, 25.291], [8.786, 10.788, 18.428], [3.628, 10.666, 24.203], [4.999, 10.666, 25.675], [4.013, 8.361, 20.576], [2.184, 10.663, 25.724], [6.723, 10.52, 15.013], [6.833, 5.172, 19.86], [8.626, 5.759, 18.872], [7.006, 9.432, 20.612], [10.246, 7.164, 25.658], [4.999, 7.164, 25.68], [5.057, 3.798, 21.736], [8.684, 1.844, 17.288], [1.675, 9.554, 19.039], [8.827, 5.198, 13.247], [10.397, 2.013, 20.137], [6.172, 3.493, 18.62], [8.876, 3.663, 24.184], [0.848, 1.882, 21.861], [2.512, 1.915, 23.908], [10.287, 5.411, 23.706], [5.609, 4.557, 17.116], [2.514, 8.916, 23.91], [5.038, 5.417, 23.72], [9.097, 6.847, 22.024], [10.243, 10.668, 25.657], [7.759, 1.912, 23.905], [2.258, 6.278, 14.208], [2.786, 10.002, 20.641], [4.566, 10.433, 11.502], [4.137, 0.433, 19.377], [1.239, 7.245, 17.097], [1.842, 1.77, 18.358], [4.553, 2.65, 15.65], [9.675, 9.014, 20.879], [1.147, 7.974, 12.614], [6.5, 1.845, 20.181], [6.087, 9.61, 13.382], [2.299, 3.688, 14.636], [6.042, 6.534, 15.888], [1.219, 10.353, 21.841], [0.459, 1.482, 14.477], [4.302, 10.623, 22.043], [0.502, 5.21, 15.802], [2.638, 6.995, 18.949], [7.778, 7.869, 11.54], [2.502, 1.191, 16.18], [9.932, 6.608, 14.105], [2.921, 9.229, 15.922], [9.606, 8.636, 16.709], [6.513, 1.702, 11.772], [4.474, 7.844, 17.457], [0.68, 9.641, 15.201], [9.453, 3.898, 14.512], [3.422, 9.037, 13.504], [6.102, 9.874, 18.338], [8.601, 5.904, 16.936], [5.095, 10.584, 16.077], [7.208, 8.833, 16.171]]}, "run_times": ["melt and quench of 2 cells with the learned potential PET-MAD, 64 runs (174 atoms): 2,699 to 5,147 s each on 4 vCPUs (AMD EPYC, Intel Xeon).", "r²SCAN relaxation, 128 runs (174 atoms): 419 to 4,135 s each on 16 vCPUs (AMD EPYC, Intel Xeon).", "a step, with no result as it stopped with an error, 8 runs: 7 to 9 s each on 16 vCPUs (AMD EPYC, Intel Xeon)."]}